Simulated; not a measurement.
{"step": "HCl* + O* → OH* + Cl*", "face": "η₂-CuAl(001)", "about": "Part of a network of reactions for the thermal atomic layer deposition of CuAl on itself. The slab was cut from the crystal at rev-vdW-DF2's lattice (a = 12.064, b = 4.085, c = 6.914 Å), and is 11.3 Å thick, with its lowest 70% of atoms held and Al and Cu outermost. That cell is monoclinic, with β = 124.9°. In rev-vdW-DF2 it had the lowest surface energy of 43 endings of 6 low-index faces that aren't polar, each in its smallest cell, at chemical potentials midway between those of the film's equilibria with its two neighbouring solids. In rev-vdW-DF2's tests of this slab with Cl, CO and an adatom, a finer k-mesh than the energies' moved an energy of adsorption by up to 0.02 eV (1.6%), a wider cell (where the site was the same) by 0.01 eV (1.1%), and more held layers by 0.05 eV (3.6%), where the percentages are of those energies' mean size. The film is taken to be this form of the crystal, though it may grow in another, or be amorphous.", "method": "Plane-wave PAW DFT in our DFT code. rev-vdW-DF2 made the structures and vibrations, from starts that learned potentials proposed, and r²SCAN+rVV10, optB88-vdW and RPBE are single points on those structures. optB88-vdW is close kin to rev-vdW-DF2, so their agreement shows little, and RPBE has no dispersion, so it binds large fragments too weakly. A star marks what is adsorbed. Each fragment is alone in its cell on a clean face, where a film that grows is crowded and rough. Energies are electronic, with no zero-point energy unless they say so. The slab is Al60Cu55, with its lowest 80 atoms held, in a cell of 1.23 nm² by 27.5 Å, with a dipole correction. Its k-mesh is 2×2 shifted for structures and 3×3 shifted for energies, which are extrapolated from a Gaussian smearing of 0.2 eV. Each energy had a search for lower electronic states. rev-vdW-DF2's also tested for a magnet, and the other methods have spin only where it found one. Wavenumbers are with the slab held still, so by the reduced mass the stretch of a bond to one of its atoms is too low, by up to about half where that atom is much the lighter. Reactants and products are each at their lowest found, and apart, from runs that aren't among those timed here. Atoms count as bonded within 1.22 times the sum of their covalent radii plus 0.1 Å, and hollows of different stacking aren't told apart.", "search": "The learned potential PET-MAD began 18 scans and 40 guesses with the bonds half made, and refined the lowest, which it also tried at 24 other places. Another learned potential climbed from 32 copies of the lowest tops. DFT tried 3 of the lowest paths, and a lower one may exist. Moves between sites and conformers are taken to be faster than the step. One calculator jumped between all these structures, which is the likely cause of any warning on its trajectory's energy.", "known_errors": ["Against 15 barriers of small molecules on Ru, Rh, Ir and NiAl, derived from measurements (three are those of functionals that match molecular beams, one of them RPBE), the mean absolute error was 0.41 eV (46% of the mean size) in rev-vdW-DF2, 0.50 (55%) in r²SCAN+rVV10, 0.35 (39%) in optB88-vdW and 0.16 (18%) in RPBE. On average rev-vdW-DF2 put the 7 from the gas 0.56 eV (77%) too low, the 5 splittings on the surface 0.29 eV (31%) too low and the 3 recombinations 0.28 eV (22%) too high. In rev-vdW-DF2, 29 differences between them of over 0.2 eV (0.87 on average) were 58% off, and 86% had the right sign. So rev-vdW-DF2 missed our pass mark (0.2 eV and 25%, with differences under 50% off and 85% right in sign). RPBE met it. Trends between faces are barely tested. No measured case had a halogen, a precursor or a large ligand, or was on Mo or a silicide.", "A random 162 steps were searched again on PET-MAD alone, about three times as hard and from another seed. In rev-vdW-DF2 its top was over 0.1 eV lower (about 14% of a typical barrier) in 24, and that much higher in 11. Only 10 of the lower ones were converged saddles that lead to the products, and those were at most 0.5 eV lower.", "As a test of the program alone, VASP made r²SCAN+rVV10 single points on the same structures for 1099 steps of smaller fragments without spin. Its barriers differed from our DFT code's by a mean 0.004 eV (0.6% of their mean size), and by at most 0.03."], "outcome": "The top is a saddle that was converged on DFT's forces, with a negative curvature along its mode. DFT relaxations from its two sides gave the structures before and after it. Those could stop at 0.05 eV/Å, so either may be a shelf and no true minimum.", "top_above_the_reactants_eV": {"rev-vdW-DF2": 0.09, "r²SCAN+rVV10": 0.08, "optB88-vdW": 0.08, "RPBE": 0.06, "range": "0.03 eV, of values near zero (0.01 eV without RPBE)"}, "reaction_energy_eV": {"rev-vdW-DF2": -1.6, "r²SCAN+rVV10": -1.77, "optB88-vdW": -1.6, "RPBE": -1.67, "range": "0.17 eV, 10% of their mean size (0.17 eV without RPBE)", "signs": "agree"}, "rates": {"about": "By transition-state theory, at kT/h over the highest in free energy of the top and the two sides, with no tunnelling, diffusion or count of equivalent paths. Where two fragments meet, a constant is per site, and is to be multiplied by both coverages. The adsorbate's atoms vibrate harmonically on a rigid slab, with imaginary modes and those under 50 cm⁻¹ raised to that, which understates the entropy of what is loosely bound.", "°C": [200, 300, 400], "forward": {"rev-vdW-DF2_zero_point_change_to_the_top_eV": 0.01, "rev-vdW-DF2_prefactor_over_the_top_at_300_°C_per_s": "7.6e+12", "log10_rate_constant_per_s": {"rev-vdW-DF2": [11.7, 11.9, 12.1], "r²SCAN+rVV10": [11.9, 12.1, 12.2], "optB88-vdW": [11.8, 12.0, 12.2], "RPBE": [12.1, 12.2, 12.4], "range": [0.4, 0.3, 0.3], "range_without_RPBE": [0.2, 0.2, 0.1]}}, "backward": {"rev-vdW-DF2_zero_point_change_to_the_top_eV": -0.11, "rev-vdW-DF2_prefactor_over_the_top_at_300_°C_per_s": "1.8e+13", "log10_rate_constant_per_s": {"rev-vdW-DF2": [-3.7, -0.7, 1.4], "r²SCAN+rVV10": [-5.4, -2.1, 0.2], "optB88-vdW": [-3.6, -0.6, 1.5], "RPBE": [-4.0, -1.0, 1.2], "range": [1.8, 1.5, 1.3], "range_without_RPBE": [1.8, 1.5, 1.3]}}}, "in_rev-vdW-DF2": {"apart": {"HCl*": "Cl to 1 Al", "O*": "O to 2 Al", "Cl*": "Cl to 1 Al", "OH*": "O to 2 Al"}, "along_the_path": {"before": {"eV_against_the_top_on_the_structures_mesh": -0.03, "parting_Cl1–H2_Å": 1.34, "forming_H2–O3_Å": 3.35, "bonded": "Cl to 1 Al; O to 2 Al"}, "top": {"eV_against_the_top_on_the_structures_mesh": 0.0, "parting_Cl1–H2_Å": 1.31, "forming_H2–O3_Å": 2.87, "bonded": "Cl to 1 Al; O to 2 Al"}, "after": {"eV_against_the_top_on_the_structures_mesh": -1.84, "parting_Cl1–H2_Å": 2.29, "forming_H2–O3_Å": 0.99, "bonded": "Cl to 1 Al; O to 2 Al"}}, "at_the_top": {"bonds_to_the_slab_Å": {"Cl1–Al(s)": [2.82], "O3–Al(s)": [1.77, 1.78]}, "own_bonds_Å": {"Cl1–H2": 1.31}, "bader_charge_e": -1.68, "bader_charges_e": {"Cl1": -0.34, "H2": 0.28, "O3": -1.63}, "work_function_eV": {"clean": 4.09, "with_it": 4.26}, "largest_move_of_a_slab_atom_Å": 0.6, "wavenumbers_cm-1": "224i 47 64 79 176 342 450 574 2582", "structure_Å": "Cl1 0.00 0.00 2.67; H2 0.15 1.22 2.21; O3 -2.37 2.19 1.26; Al(s) -0.61 -0.75 0.02; Al(s) -1.08 2.85 0.22; Al(s) -3.72 1.51 0.34"}}, "run_times": ["a search for a fragment's poses with the learned potential PET-MAD (117 atoms): 145 s on 16 vCPUs (AMD EPYC).", "a search for a step's saddles with the learned potential PET-MAD (118 atoms): 1,389 s on 16 vCPUs (AMD EPYC).", "rev-vdW-DF2 search for a saddle and its ends in our DFT code, with the learned potential PET-MAD choosing the steps (118 atoms): 2,659 s on 16 vCPUs (Intel Xeon).", "rev-vdW-DF2 relaxation of a slab in our DFT code (115 atoms): 109 s on 16 vCPUs (Intel Xeon).", "rev-vdW-DF2 single point on a slab in our DFT code, with a search for lower electronic states, 3 runs (115 to 118 atoms): 61 to 923 s each on 16 vCPUs (Intel Xeon).", "r²SCAN+rVV10 single point on a slab in our DFT code, with a search for lower electronic states, 2 runs (115 to 118 atoms): 171 to 207 s each on 16 vCPUs (AMD EPYC).", "optB88-vdW single point on a slab in our DFT code, with a search for lower electronic states, 2 runs (115 to 118 atoms): 88 to 266 s each on 16 vCPUs (AMD EPYC, Intel Xeon).", "RPBE single point on a slab in our DFT code, with a search for lower electronic states, 2 runs (115 to 118 atoms): 43 to 99 s each on 16 vCPUs (AMD EPYC, Intel Xeon).", "searches for saddles and their ends with a learned potential, and not DFT (118 atoms): 17 s on one shared H100.", "rev-vdW-DF2 force constants of an adsorbate by finite differences in our DFT code (118 atoms): 763 s on 16 vCPUs (Intel Xeon)."]}